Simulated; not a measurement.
{"formula": "TlIn2TaCl8", "space_group": "P-1", "property": "orbital make-up of the electronic states", "method": {"name": "r²SCAN+rVV10, with Löwdin's projections of the states", "program": "our DFT code", "known_error": "In our tests on 61 crystals, our DFT code and VASP agreed within 0.05 eV on a centre and 1 point on a share nine times in ten, but another choice of orbitals often changes a share by 10 to 60% of itself, and typically moves a centre by 0.1 eV, or by 0.3 for an early metal's d and 0.7 for a metal's p."}, "notes": ["Our DFT code projects the states on free atoms' orbitals, made orthogonal by Löwdin's method, and our own script averages over energy, so counts and shares are approximate.", "A shell's centre is the mean energy of the middle 80% of its filled states, over all its element's atoms, and its marks are the means around their 10% and 90% points. Its count includes its share of the bonds, so a formally empty shell has one too.", "Energies are from the valence-band top, and states are counted down to −17 eV. A shell may have gaps between its marks, so its centre is a mean and needn't be a level. Weight in a distant band can pull a mark far out, and the centre too.", "The shares of the highest filled and the lowest empty state are means over any states that are degenerate with them. Those within 0.3 eV can differ, since a flatter band nearby can outweigh that state.", "The rest of the states lies in shells that aren't named, such as most elements' outer s, or in no orbital, as between the atoms. Most metals' empty p shells aren't projected on, so their neighbours' counts and shares take in part of that weight.", "These states are calculated without spin–orbit coupling, which would split In 5p, Ta 5d and Tl 6p.", "The remaining notes are on the crystal's structure and ground state.", "The gap of a halide in r²SCAN+rVV10 is typically 25 to 35% too narrow, by our tests."], "values": {"filled_shells": {"Tl 6s": {"electrons_per_atom": 2.0, "centre_eV": -4.11, "lower_mark_eV": -5.8, "upper_mark_eV": -1.4}, "Tl 6p": {"electrons_per_atom": 0.7, "centre_eV": null, "lower_mark_eV": null, "upper_mark_eV": -2.0}, "In 5s": {"electrons_per_atom": 1.9, "centre_eV": -2.13, "lower_mark_eV": -5.1, "upper_mark_eV": -0.2}, "In 5p": {"electrons_per_atom": 0.8, "centre_eV": null, "lower_mark_eV": null, "upper_mark_eV": -0.5}, "Ta 5d": {"electrons_per_atom": 3.3, "centre_eV": null, "lower_mark_eV": null, "upper_mark_eV": -3.2}, "Cl 3p": {"electrons_per_atom": 5.3, "centre_eV": -3.42, "lower_mark_eV": -5.3, "upper_mark_eV": -1.9}}, "shares_within_0.3_eV_of_the_valence_band_top_percent": {"In 5s": 50, "Cl 3p": 37, "In 5p": 9, "Ta 5d": 2, "the rest": 1}, "shares_within_0.3_eV_of_the_conduction_band_bottom_percent": {"Ta 5d": 69, "Cl 3p": 23, "In 5p": 3, "Tl 6p": 2, "In 5s": 1, "the rest": 3}, "shares_of_the_highest_filled_state_percent": {"In 5s": 54, "Cl 3p": 38, "In 5p": 7, "the rest": 1}, "shares_of_the_lowest_empty_state_percent": {"Ta 5d": 72, "Cl 3p": 18, "Tl 6p": 4, "In 5p": 3, "the rest": 3}}, "structure": {"cell": {"a": 6.535, "b": 6.618, "c": 8.669, "alpha": 74.52, "beta": 78.36, "gamma": 87.71}, "sites": [["Tl", "1a", 0, 0, 0], ["In", "2i", 0.494, 0.4473, 0.2543], ["Ta", "1b", 0, 0, 0.5], ["Cl", "2i", 0.0199, 0.2778, 0.2562], ["Cl", "2i", 0.1303, 0.2346, 0.6219], ["Cl", "2i", 0.3394, 0.9056, 0.4025], ["Cl", "2i", 0.4081, 0.7541, -0.0102]], "relaxed_in": "r²SCAN+rVV10", "starting_structure": "a calculated one from the Alexandria database"}, "ground_state": {"method": "r²SCAN+rVV10", "program": "our DFT code", "energy_above_hull_meV_per_atom": 69, "magnetic_order": "none"}, "notes_on_the_results": {"notes": ["Part of Tl 6p lies far down, among the s bands, which pull its lower mark down to −15.9 eV, and can pull its centre too, which comes out at −5.94 eV, so neither is given as a value.", "Part of In 5p lies far down, among the s bands, which pull its lower mark down to −15.4 eV, and can pull its centre too, which comes out at −5.19 eV, so neither is given as a value.", "Part of Ta 5d lies far down, among the s bands, which pull its lower mark down to −13.7 eV, and can pull its centre too, which comes out at −5.64 eV, so neither is given as a value."]}, "run_times": {"this_property": ["Our DFT code, r²SCAN+rVV10 single point with density of states (12 atoms, 48 k-points, 567-point k-mesh for the density of states): 62 s on 16 vCPUs (Intel Xeon)."]}}